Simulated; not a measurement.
{"formula": "BaGeF6", "space_group": "R-3", "property": "orbital make-up of the electronic states", "method": {"name": "r²SCAN, with Löwdin's projections of the states", "program": "our DFT code", "known_error": "In our tests on 61 crystals, our DFT code and VASP agreed within 0.05 eV on a centre and 1 point on a share nine times in ten, but another choice of orbitals often changes a share by 10 to 60% of itself, and typically moves a centre by 0.1 eV, or by 0.3 for an early metal's d and 0.7 for a metal's p."}, "notes": ["Our DFT code projects the states on free atoms' orbitals, made orthogonal by Löwdin's method, and our own script averages over energy, so counts and shares are approximate.", "A shell's centre is the mean energy of the middle 80% of its filled states, over all its element's atoms, and its marks are the means around their 10% and 90% points. Its count includes its share of the bonds, so a formally empty shell has one too.", "What a shell has below the lowest energy that is counted, as in the 2s bands of N, O and F, is left out, so its count can be short.", "Energies are from the valence-band top, and states are counted down to −12 eV, or −17 for Ba 5p and Ge 4s. A shell may have gaps between its marks, so its centre is a mean and needn't be a level. Weight in a distant band can pull a mark far out, and the centre too.", "The shares of the highest filled and the lowest empty state are means over any states that are degenerate with them. Those within 0.3 eV can differ, since a flatter band nearby can outweigh that state.", "The empty d shell of Ba is projected on for the shares, and not for the counts.", "The d shell of Ba is wide enough to take in part of the neighbours' states, so its weight in the filled states can be too high.", "These states are calculated without spin–orbit coupling, which would split Ba 5p.", "The remaining notes are on the crystal's structure and ground state.", "The gap of a halide in r²SCAN is typically 25 to 35% too narrow, by our tests."], "caution": "Some of these results are doubtful; see the notes after them.", "values": {"filled_shells": {"Ba 5p": {"electrons_per_atom": 6.0, "centre_eV": -8.37, "lower_mark_eV": -8.5, "upper_mark_eV": -7.1}, "Ge 4s": {"electrons_per_atom": 0.5, "centre_eV": -6.34, "lower_mark_eV": -6.8, "upper_mark_eV": -6.2}, "Ge 4p": {"electrons_per_atom": 0.7, "centre_eV": -3.67, "lower_mark_eV": -3.9, "upper_mark_eV": -3.0}, "F 2p": {"electrons_per_atom": 5.7, "centre_eV": -1.61, "lower_mark_eV": -4.1, "upper_mark_eV": -0.4}}, "shares_within_0.3_eV_of_the_valence_band_top_percent": {"F 2p": 99}, "shares_within_0.3_eV_of_the_conduction_band_bottom_percent": {"Ge 4s": 33, "F 2p": 18, "Ba 5d": 1, "the rest": 48}, "shares_of_the_highest_filled_state_percent": {"F 2p": 100}, "shares_of_the_lowest_empty_state_percent": {"Ge 4s": 31, "F 2p": 15, "Ba 5d": 1, "the rest": 53}}, "structure": {"cell": {"a": 7.292, "c": 7.108}, "sites": [["Ba", "3a", 0, 0, 0], ["Ge", "3b", 0, 0, 0.5], ["F", "18f", 0.0795, 0.2257, 0.6515]], "relaxed_in": "r²SCAN", "starting_structure": "a calculated one from the Alexandria database"}, "ground_state": {"method": "r²SCAN", "program": "our DFT code", "energy_above_hull_meV_per_atom": 0, "magnetic_order": "none"}, "notes_on_the_results": {"notes": ["The highest energy at which Ba 5p holds most of the states is −8.22 eV, and the next band begins 1.55 eV above that.", "The rest of the states lies in shells that aren't named, such as most elements' outer s, or in no orbital, as between the atoms. At the conduction-band bottom it is so large that the named shells are a poor description. Most metals' empty p shells aren't projected on, so their neighbours' counts and shares take in part of that weight."]}, "run_times": {"this_property": ["Our DFT code, r²SCAN single point with density of states, 2 runs (8 atoms, 6×6×6 k-mesh, 12×12×12 k-mesh for the density of states): 9 to 13 s each on 16 vCPUs (AMD EPYC).", "Of these, the runs added for the analysis of the shells (methods run: r²SCAN) used 2.4 vCPU-minutes.", "Of these, the runs added for the analysis of the band edges (methods run: r²SCAN) used 3.5 vCPU-minutes.", "A calculation may also rest on runs that weren't added for it."]}}